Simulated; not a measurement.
{"formula": "Ca3CoIrO6", "space_group": "C2/c", "property": "band gap and magnetic moments under pressure", "method": {"name": "r²SCAN+U (U = 2.3 eV on Co), from cells of slightly less and more volume with the shape and atoms relaxed, at 0 K", "program": "dft", "known_error": "In our tests of r²SCAN on nine mostly stiff crystals without moments, the gap's dE/d ln V was on average 1.0 eV from the measured one and its dE/dP 7 meV per GPa, though a soft crystal's error per GPa can be many times that, and those tests say nothing of a magnet's slopes."}, "notes": ["The slopes leave out spin–orbit coupling, which can change them.", "The remaining notes are on the crystal's structure and ground state.", "With spin–orbit coupling a gap in r²SCAN+U is usually too narrow, so it needn't be nearer the real one than the gap without.", "The magnetic orders were compared without spin–orbit coupling, which is strong on Ir, and can change which is lowest.", "r²SCAN+U can choose the wrong magnetic order, or give one to a crystal that really has none.", "With a U, an order of the d orbitals can distort a crystal far more than it really does."], "caution": "Some of these results are doubtful; see the notes after them.", "structure": {"cell": {"a": 9.066, "b": 9.193, "c": 6.356, "beta": 91.8}, "sites": [["Ca", "4e", 0, 0.1115, 0.25], ["Ca", "8f", 0.1822, 0.4302, 0.3834], ["Co", "4e", 0, 0.7429, 0.25], ["Ir", "4c", 0.25, 0.25, 0], ["O", "8f", 0.0539, 0.3524, 0.0366], ["O", "8f", 0.1231, 0.0822, 0.91], ["O", "8f", 0.2331, 0.3208, 0.7044]], "relaxed_in": "r²SCAN+U (U = 2.3 eV on Co)", "starting_structure": "a calculated one from the Materials Cloud three-dimensional crystals database, as copied in the data set Massive Atomic Diversity"}, "values": {"gap_slope_with_pressure_meV_per_GPa": null, "gap_slope_with_log_volume_eV": null, "least_direct_gap_slope_with_log_volume_eV": 0.43, "log_moment_slope_with_log_volume": 0.01, "hydrostatic_bulk_modulus_GPa": 127}, "ground_state": {"method": "r²SCAN+U", "program": "dft", "energy_above_hull_meV_per_atom": 28, "band_gap_eV": 0.49, "band_gap_with_spin_orbit_eV": 0.37, "magnetic_order": "antiferromagnetic", "kind_of_order_is_decided_in_this_method": false}, "notes_on_the_results": {"notes": ["With 2% less and more volume (steps of 0.02 in ln V), and the shape and atoms relaxed, in the same magnetic order, the pressure changes by +2.67 and −2.43 GPa, which is a bulk modulus of 127 GPa. Each 1% of volume changes a by 0.34%, b by 0.37% and c by 0.29%, and the angles too.", "The r²SCAN+U gap changes by −19 meV when squeezed and by +10 meV when stretched. Those make no single slope, as the bottom of the conduction bands moves to another k-point when stretched. The squeezed side alone gives a dE/d ln V of 0.97 eV and the stretched side 0.52, and neither counts as a result.", "The least direct gap changes by −9 meV when squeezed and by +8 meV when stretched, so its dE/d ln V is 0.43 eV and its dE/dP is −3.4 meV per GPa.", "The integral of the spin density's size, which is 0.37 μB per atom, changes by −0.03% when squeezed and by +0.02% when stretched, so d ln m/d ln V is 0.01.", "A slope of under 1 eV in the volume is within the method's error, so even its sign is unsure.", "The remaining notes are on the crystal's structure and ground state.", "The crystal's relaxation began in space group R-3c with 22 atoms in the primitive cell, and didn't keep that symmetry.", "The magnetic order is undecided, since the lowest states are too close to rank with confidence.", "The gap depends on the order: in r²SCAN+U and on the same k-points, another state, with a net moment of 4.0 μB per formula unit, has a gap that is 0.07 eV narrower.", "The ground state's band edges weren't searched for again with spin–orbit coupling, so its gap with that may be too wide.", "The crystal has moments on Ir, which has no U, and in our tests on such compounds the gap in r²SCAN+U was typically a third of HSE06's."]}, "run_times": {"this_property": ["r²SCAN+U relaxation in a fixed cell, 11 runs (44 atoms, 72 k-points, spin-polarised): from 2.2 min (5 steps) to 5.3 min (7 steps) on 16 vCPUs (AMD EPYC), summing to 36 min.", "r²SCAN+U single point with band energies, 3 runs (44 atoms, 72 k-points, spin-polarised): from 76 s (bands at 38 k-points) to 95 s (bands at 37 k-points) on 16 vCPUs (AMD EPYC), summing to 4.2 min.", "Together these used 11 vCPU-hours."]}}